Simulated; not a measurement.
{"formula": "ZnGeF4", "space_group": "P-1", "property": "relaxed structure and formation energy", "method": {"name": "r²SCAN+rVV10", "program": "dft", "known_error": "On layered crystals in our tests, it missed measured formation enthalpies by 0.08 eV per atom and volumes by 1.9% on average; but in 131 F-rich crystals, r²SCAN+rVV10, mostly without a U, made every volume smaller than the measured one, by 6% on average. Its competing phases and elements may have used any of our builds. Put on one zero, their energies agreed within 0.13 meV per atom in nine of ten, but about one magnetic run in fifty ended in another state."}, "notes": ["The hull is built from a list of measured and predicted phases of these elements, in the same method. Most of those were relaxed by a learned potential and then loosely by DFT, which in a few left the potential's cell as it was.", "A label such as Zn1 counts that element's sites, in the structure's order.", "The formation energy is relative to hcp Zn, diamond Ge and F₂ molecules.", "Our list of phases has no other structure of this formula, so none was compared.", "The gap of a halide in r²SCAN+rVV10 is typically 25 to 35% too narrow, by our tests."], "structure": {"cell": {"a": 4.993, "b": 5.14, "c": 7.16, "alpha": 68.87, "beta": 66.49, "gamma": 85.5}, "sites": [["Zn", "1a", 0, 0, 0], ["Zn", "1e", 0.5, 0.5, 0], ["Ge", "2i", 0.2126, 0.7075, 0.5902], ["F", "2i", -0.0219, 1.0226, 0.287], ["F", "2i", 0.1668, 0.4464, 0.3099], ["F", "2i", 0.2179, 0.4126, 0.8584], ["F", "2i", 0.3863, 0.8674, 0.9058]], "relaxed_in": "r²SCAN+rVV10", "before_relaxation": {"source": "a calculated one from the Alexandria database", "space_group": "P-1", "cell": {"a": 5.094, "b": 5.416, "c": 6.815, "alpha": 70.95, "beta": 70.79, "gamma": 87.98}, "sites": [["Zn", "1a", 0, 0, 0], ["Zn", "1e", 0.5, 0.5, 0], ["Ge", "2i", 0.1883, 0.7193, 0.5962], ["F", "2i", 0.0216, 0.9995, 0.2997], ["F", "2i", 0.1778, 0.4493, 0.3102], ["F", "2i", 0.2268, 0.3736, 0.8657], ["F", "2i", 0.3582, 0.8408, 0.8807]]}}, "values": {"formation_energy_eV_per_atom": -2.374, "energy_above_hull_meV_per_atom": 76, "cohesive_energy_eV_per_atom": 3.92, "band_gap_eV": 4.36, "gap_is_direct": true, "least_direct_gap_eV": 4.36, "density_g_per_cm3": 4.53, "volume_Å3_per_atom": 13.06, "magnetic_order": "none", "dimensions_of_bonding": 2, "is_polar": false, "nearest_neighbours_Å": {"Ge–F": 1.86, "Zn–F": 1.89}, "neighbours": {"Zn1 and Zn2": "6 F at 1.89 to 2.19 Å [ZnF₆ octahedron, uneven bonds, angles 82 to 98°]", "Ge": "3 F (1 at 1.86, 1 at 1.90 and 1 at 1.98 Å) [GeF₃ trigonal pyramid]", "F1 and F2": "1 Ge at 1.86 to 1.90 Å and 1 Zn at 2.06 to 2.11 Å (Ge–F–Zn 125 to 126°)", "F3": "1 Ge at 1.98 Å and 2 Zn at 2.15 and 2.19 Å", "F4": "2 Zn at 1.89 and 1.93 Å (129° apart)"}, "shortest_distances_of_other_pairs_Å": {"Zn–Zn": 3.44, "Zn–Ge": 3.52, "Ge–Ge": 3.54}, "lowest_mixture_of_other_formulas": [{"formula": "ZnGeF6", "space_group": "R-3", "share_of_atoms": 0.667, "formation_energy_eV_per_atom": -2.692, "structure_is_by_analogy": true}, {"formula": "ZnF2", "space_group": "P4_2/mnm", "share_of_atoms": 0.25, "formation_energy_eV_per_atom": -2.619, "structure_is_from": "the Materials Project"}, {"formula": "Ge", "share_of_atoms": 0.083}], "energy_above_that_mixture_meV_per_atom": 76}, "notes_on_the_results": {"notes": ["DFT reaches this structure both by itself and after a learned potential has taken the relaxation's first steps. No distortion of lower symmetry was looked for, except any that an order of spins or orbitals brings, so the crystal may be unstable against one.", "Through its 6 F, each Zn shares corners with 4 Zn (Zn–F–Zn 118 to 129°) and 4 Ge. Through its 3 F, Ge shares corners with 4 Zn.", "The strongest bonds, judged by their lengths, form layers, and the shortest contact between those is F–F at 2.79 Å.", "No moments survive from a start with parallel spins.", "The band gap is direct, at the zone-boundary point k = (0, 0, 0.5). Here k is in the reciprocal axes of the conventional cell."]}, "run_times": {"relaxation_and_ground_state": ["The learned potential PET-MAD, first guess at the structure, which DFT may not use (12 atoms): 19 s on 4 vCPUs (AMD EPYC).", "r²SCAN+rVV10 single point, 2 runs (12 atoms, 72 k-points, spin-polarised): 7 to 10 s each on 16 vCPUs (AMD EPYC).", "r²SCAN+rVV10 relaxation, 4 runs (12 atoms): from 7 s (48 k-points, 6 steps) to 16 s (300 k-points, 2 steps) on 16 vCPUs (AMD EPYC), summing to 46 s.", "r²SCAN+rVV10 single point with band energies, 2 runs (12 atoms, 72 k-points): 8 s (bands at 45 k-points) and 13 s (bands at 214 k-points) on 16 vCPUs (AMD EPYC).", "r²SCAN+rVV10 single point with band energies (12 atoms, 72 k-points, bands at 24 k-points): 9 s on 4 vCPUs (AMD EPYC).", "Together these used 24 vCPU-minutes."]}}